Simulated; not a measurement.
{"formula": "UMo6S8", "space_group": "R-3", "property": "band gap", "method": {"name": "HSE06, without phonons or spin–orbit coupling", "program": "The DFT code, with its own PAW data", "known_error": "We have no test on such magnets, and in our tests on four magnetic dioxides of actinides HSE06 missed the measured gap by 0.3 eV on average."}, "notes": ["HSE06 with spin–orbit coupling isn't set up here for magnets.", "Spin–orbit coupling, which is left out, splits a partly filled f shell, and may change this gap markedly.", "The remaining notes are on the crystal's structure and ground state.", "A partly filled 5f shell has several states in r²SCAN, and a calculation can end in one that is up to 0.1 eV per atom above the lowest, with another gap and another ranking of the magnetic orders. In our tests, r²SCAN's volumes for metals with moments on uranium ran from 4% too small to 7% too large.", "r²SCAN can give a metal moments that are too large, or that the real one lacks, and can choose the wrong order."], "caution": "The crystal's structure or ground state is in some doubt; see the notes after the results.", "values": {"band_gap_eV": 0.65, "gap_type": "between opposite spins", "least_direct_gap_eV": null, "band_gap_with_spin_orbit_eV": null}, "structure": {"cell": {"a": 9.127, "c": 11.418}, "sites": [["U", "3a", 0, 0, 0], ["Mo", "18f", 0.0172, 0.1753, 0.4034], ["S", "6c", 0, 0, 0.2408], ["S", "18f", 0.0019, 0.6232, 0.7492]], "relaxed_in": "r²SCAN", "starting_structure": "a calculated one from the Materials Project"}, "ground_state": {"method": "r²SCAN", "program": "dft", "energy_above_hull_meV_per_atom": 0, "band_gap_eV": 0.0, "band_gap_with_spin_orbit_eV": 0.0, "magnetic_order": "ferromagnetic", "kind_of_order_is_decided_in_this_method": false}, "notes_on_the_results": {"notes": ["The valence top is in the minority spin, and the conduction bottom in the other.", "By itself the majority spin has a gap of 0.69 eV, and the minority spin one of 1.53.", "The band edges were sought over the whole zone, but the least direct gap wasn't.", "HSE06's state is the lowest that the DFT code found in a search among other orbitals, spin states and valences, in the ground state's cell and magnetic order.", "It lies 3.8 meV per atom below the state that HSE06 reaches without a search, which has no gap.", "Its electrons have less symmetry than the structure, which wasn't relaxed in that state.", "A distortion would probably widen the gap.", "The search can miss a lower state, and doesn't try orders of the charges or orbitals that need a larger cell.", "The gap is from a k-mesh of 54 points, and changes by under 1% on one of 128.", "The structure was relaxed as a metal's, since r²SCAN leaves it no gap.", "The remaining notes are on the crystal's structure and ground state.", "The ground state's moments on uranium are the spins alone, without the orbital moments that spin–orbit coupling brings. The real moments on uranium, and their order, may be quite different, and in many such metals they vanish.", "The magnetic order is undecided, since the lowest states are too close to rank with confidence.", "The ground state's Fermi level lies about 0.4 eV below a gap of about 0.7 eV, with 1 hole between them for every 15 atoms. DFT can miss strong correlation in the 5f bands of uranium, so the real states at the Fermi level may be quite different."]}, "run_times": {"this_property": ["HSE06 single point (15 atoms, 54 k-points, spin-polarised): 84 s on 16 vCPUs (Intel Xeon).", "HSE06 search for a lower state of the electrons (15 atoms, 54 k-points, spin-polarised): 17 min on 16 vCPUs (Intel Xeon).", "HSE06 single point with a search for the band edges (15 atoms, 54 k-points, spin-polarised): 23 s on 16 vCPUs (Intel Xeon).", "HSE06 single point with a search for the band edges, on a denser k-mesh (15 atoms, 128 k-points, spin-polarised): 77 s on 16 vCPUs (Intel Xeon).", "Together these used 5.3 vCPU-hours."]}}